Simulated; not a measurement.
{"formula": "CuAg5", "space_group": "C2/m", "property": "optical response and colour of a metal", "method": {"name": "r²SCAN", "program": "dft", "known_error": "In our tests on 21 metals, its reflectance near 633 nm missed the measured one by 4 percentage points in the median, but by 19 to 28 in copper, TiN and AuAl₂, and in an earlier test by 38 in VN."}, "notes": ["The spectrum is that of independent particles, without local fields or spin–orbit coupling. The free electrons' damping isn't calculated, but taken as 0.1 eV. The transitions between bands are smeared by 0.1 eV, and their lifetimes, which would smooth peaks and dips, are left out.", "A reflectance is a flat surface's at normal incidence, and the colour is that of its mirror reflection in daylight. They and ε are means over polarisations. The film is free-standing and has that mean ε, and the sunlight is AM1.5G. The sphere is far smaller than the wavelength, and a value for a range is a mean over photon energy.", "r²SCAN puts the filled d bands of Ag too high, so any transitions from them begin too low, in a true metal by some tenths of an eV.", "The lowest plasmon is taken as the first energy at which ε₁ rises through zero with an ε₂ under 2, or under 5 if that zero is sharp."], "values": {"unscreened_plasma_energy_of_free_electrons_eV": 8.75, "least_unscreened_plasma_energy_over_polarisations_eV": 8.7, "polarisation_of_plasmon_and_onset": "none, as they are those of the mean ε", "lowest_plasmon_eV": null, "interband_onset_eV": null, "reflectance_percent": {"450 nm": 69, "550 nm": 88, "633 nm": 96, "650 nm": 96}, "permittivity_at_633_nm": {"ε1": -16, "ε2": 1.4}, "interband_ε2": {"0.5 eV": 22, "0.75 eV": 4.8, "1 eV": 1.8, "1.25 eV": 0.81, "1.5 eV": 0.44, "2 eV": 0.48, "3 eV": 2.4, "5 eV": 4.0}, "plasmonic_quality_−ε1/ε2_at_633_nm": 11, "colour_CIELAB": {"L*": 95, "a*": 1, "b*": 14, "C*": 14}, "sunlight_absorbed_by_an_opaque_piece_percent": 11, "daylight_through_a_10_nm_film_percent": 58, "width_of_hyperbolic_range_eV": 0.0, "absorption_of_a_small_sphere_in_water_um2_per_um3": {"400 to 700 nm": 43, "700 to 1350 nm": 0.43}, "mean_interband_ε2_from_800_to_2500_nm": 3.7}, "structure": {"cell": {"a": 9.508, "b": 2.871, "c": 7.891, "beta": 114.25}, "sites": [["Cu", "2a", 0, 0, 0], ["Ag", "2c", 0, 0, 0.5], ["Ag", "4i", 0.3327, 0, 0.6794], ["Ag", "4i", 0.3423, 0, 0.1584]], "relaxed_in": "r²SCAN", "starting_structure": "a calculated one from the Open Quantum Materials Database"}, "ground_state": {"method": "r²SCAN", "program": "dft", "energy_above_hull_meV_per_atom": 56, "magnetic_order": "none"}, "notes_on_the_results": {"notes": ["The free electrons' plasma energy is 8.75 eV (8.9 at 41° from a, 8.7 at 16° from c and 8.7 along b). The mean ε₁ first rises through zero at 3.55 eV, but with an ε₂ of 3.6 that is too damped to count as a plasmon. With such a loss a zero counts only if its width is under a fifth of its energy, and this one's width is 1.48 eV. The mean ε has no plasmon up to 23 eV.", "Up to 8 eV, the mean ε₂ of the transitions between bands has a local peak of 5.6 at 4.0 eV. It is already over 1 at 0.3 eV, the lowest energy that is looked at, so no onset is given. But it falls under 1 higher up. Counting only energies below 5 eV, it stays there longest from 1.18 eV, and that stretch ends at 2.12 eV.", "Between 0.5 and 5 eV, a small sphere of it in water absorbs with its most prominent peak at 3.08 eV, where its cross-section for each volume is 126 μm² per μm³ and ε is −3.2 + 2.3i. The sphere's plasmon needs ε₁ near −3.5 and a small ε₂.", "From 3.71 eV to 3.93 eV, ε₁ is negative for one polarisation and positive for another, and that is the widest of several such stretches. But to count as hyperbolic it has to be larger in size than ε₂ in both, and no such range is 0.05 eV wide. Within that stretch it comes nearest at 3.89 eV, where ε is −0.21 + 5.2i at 4° from a and 0.27 + 5.6i along b.", "The remaining notes are on the crystal's structure and ground state.", "Another structure of this formula, one from OQMD in space group P4/mmm, lies 12 meV per atom below the crystal."]}, "run_times": {"this_property": ["r²SCAN single point with independent-particle optics (6 atoms, 675 k-points, 90 bands, k·p interpolation between the k-points): 4.8 min on 4 vCPUs (Intel Xeon)."]}}